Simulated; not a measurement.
{"formula": "Sr2SnO4", "space_group": "Cmce", "property": "band gap", "method": {"name": "HSE06, without phonons or spin–orbit coupling, but for the values that name the coupling", "program": "dft"}, "notes": ["HSE06's band edges were sought on its k-mesh, at points where the ground state's bands lie at or near their edges, and where its own levels pointed to a narrower gap. So a place that symmetry doesn't fix is usually taken from those bands, and is only rough.", "The change that spin–orbit coupling makes to the gap is from HSE06 made self-consistent with it.", "Coordinates of k are in the reciprocal axes of the conventional cell."], "values": {"band_gap_eV": 4.61, "gap_type": "indirect", "valence_top_at": "near k = (0, 1, 0.27)", "conduction_bottom_at": "Γ", "least_direct_gap_eV": 4.72, "least_direct_gap_at": "Γ", "band_gap_with_spin_orbit_eV": 4.61, "least_direct_gap_with_spin_orbit_eV": 4.72}, "structure": {"cell": {"a": 5.718, "b": 12.535, "c": 5.807}, "sites": [["Sr", "8f", 0, 0.1469, 0.4873], ["Sn", "4a", 0, 0, 0], ["O", "8e", 0.25, 0.4833, 0.25], ["O", "8f", 0, 0.1628, 0.0468]], "relaxed_in": "r²SCAN", "starting_structure": "a calculated one from the Materials Project"}, "measured": ["The measured optical gap is about 4.6 eV, at an unstated temperature, by optical absorption, taken here to be of the form with space group Cmce (quoted by Prijamboedi et al., 2015).", "A measured optical gap includes the effect of vibrations, which usually narrow it, by as much as 1 eV in the widest gaps. The exciton's binding lowers it too, and only some calculations include that. It can lie above a calculated one where the gap is indirect or forbidden, or where it is read from a Tauc plot, which depends on the kind of transition that is assumed."], "ground_state": {"method": "r²SCAN", "program": "dft", "energy_above_hull_meV_per_atom": 0, "band_gap_eV": 3.67, "band_gap_with_spin_orbit_eV": 3.67, "magnetic_order": "none"}, "notes_on_the_results": {"on_the_method": {"known_error": "In our tests on crystals other than halides to which it gave 4 to 6 eV, HSE06 missed 14 measured band gaps by 0.4 eV on average, nearly always too narrow, and 28 edges of absorption by as much, either way."}}, "run_times": {"this_property": ["HSE06 single point with band energies, 2 runs (14 atoms, bands at 1 k-point): 21 s (36 k-points) and 42 s (3×3×3 k-mesh) on 16 vCPUs.", "HSE06+SOC single point with band energies (14 atoms, 3×3×3 k-mesh, bands at 1 k-point): 2.7 min on 16 vCPUs (Intel Xeon).", "Together these used 60 vCPU-minutes."]}}